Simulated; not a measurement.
{"material": "amorphous Si₉₁B₉ oxynitride with 90% N", "family": "silicate glasses and oxynitrides", "design": {"base": "Si", "second": "B", "second_percent": 9, "third": null, "third_percent": 0, "fourth": null, "fourth_percent": 0, "nitrogen": 90}, "nominal_atomic_percent": {"B": 3.83, "N": 51.67, "O": 5.74, "Si": 38.75}, "method": "One cell of this glass, which learned potentials quenched from the melt and DFT then relaxed. One cell's values scatter about the glass's. Springs kept the hot anions from pairing. So fast a quench leaves more disorder than a real glass has, and the composition may really crystallise or unmix. VASP then calculated the cells in r²SCAN+rVV10 at one k-point, without spin. A cell counts as relaxed if no force is over 0.15 eV/Å. A learned potential proposes how the ions follow a strain or a field, and directions in which it slides are pinned. That can leave one cell's modulus a fifth too high. The moduli are Voigt's averages, an upper bound. Neighbours are counted within 1.32 times the cation's usual distance to its three nearest anions, and their means are over the cations. The mean bond length averages each kind of bond's median. The formation energy is from the elements' crystals and molecules, whose runs had their own cutoff and k-meshes, with no correction. The electrons' responses are plain r²SCAN's. The spectrum is of independent electrons on a finer mesh, with the empty bands raised by HSE06's shift. Tauc's line is fitted where α is 30,000 to 200,000 per cm, and no gap is given where it ends well below the cells' lowest transitions. The index is at 633 nm, from ε∞ in a finite field, with that spectrum's dispersion.", "check_against_measurements": {"summary": "Against measurements on dense films and bulk glasses of oxides and oxynitrides, this method's mean error, and its root-mean-square error in a change, were: density 1% low and 5% (45 cases); Young's modulus 18% low and 21% (29 cases); index 1% high and 3% (34 cases); dielectric constant κ 3% low and 37% (76 cases); Tauc gap 13% low and 23% (31 cases, and 1 with no value). Over amorphous materials of all sorts, they were 1% high and 2% for 50 bond lengths, and 1% high and 13% for 53 coordination numbers. No formation energy or thermal conductivity was compared.", "properties": {"density": {"bar": "met", "least_change_taken_as_resolved": "12%"}, "Young's modulus": {"bar": "missed, with an error in a change of 21% (23% among films), against a bar of 11% and 64% for predicting no change", "least_change_taken_as_resolved": "26%"}, "refractive index": {"bar": "missed, with an error in a change of 4.1% among films, against a bar of 3.5% and 19% for predicting no change", "least_change_taken_as_resolved": "7%"}, "dielectric constant κ": {"bar": "missed, with an error in a change of 37% (45% among films), against a bar of 15% and 90% for predicting no change", "least_change_taken_as_resolved": "57%"}, "Tauc gap": {"bar": "missed, with an error in a change of 23%, against a bar of 9% and 39% for predicting no change", "least_change_taken_as_resolved": "26%"}, "mean bond length": {"bar": "missed, with an error in a change of 2.7% among films, against a bar of 2% and 22% for predicting no change", "least_change_taken_as_resolved": "4%"}, "mean coordination number": {"bar": "missed, with an error in a change of 13% (15% among films), against a bar of 10% and 69% for predicting no change", "least_change_taken_as_resolved": "17%"}}}, "caution": "Some of these results are doubtful; see the notes after them.", "atoms_in_the_cell": {"B": 4, "N": 52, "O": 6, "Si": 39}, "density_g_per_cm3": 3.081, "youngs_modulus_gpa": 271.012, "mean_coordination": 3.93, "mean_bond_length_angstrom": 1.715, "formation_energy_ev_per_atom": -1.224, "static_dielectric_constant": 8.398, "refractive_index": 2.025, "tauc_gap_ev": 4.46, "bulk_modulus_gpa": 175.18, "shear_modulus_gpa": 109.089, "electronic_dielectric_constant": 3.987, "hse06_gap_between_levels_at_gamma_ev": 4.385, "failures": [], "structure_from_the_learned_potential": {"cubic_cell_side_angstrom": 10.194, "positions_angstrom": {"B": [[7.046, 0.439, 3.636], [7.015, 0.96, 1.203], [8.525, 6.599, 1.203], [1.299, 1.989, 5.948]], "N": [[8.35, 3.692, 6.444], [2.516, 6.418, 7.362], [9.525, 4.006, 8.934], [8.336, 1.264, 3.919], [8.168, 5.738, 5.214], [1.081, 1.234, 4.717], [9.199, 7.025, 7.672], [7.219, 5.233, 8.111], [9.813, 1.373, 8.794], [6.806, 3.588, 3.355], [4.505, 0.258, 0.412], [4.683, 2.361, 8.638], [5.62, 4.919, 5.841], [5.109, 10.108, 7.793], [6.465, 9.855, 4.702], [8.484, 9.152, 9.024], [8.491, 3.353, 1.455], [4.157, 3.203, 4.152], [8.175, 0.431, 0.659], [9.229, 9.676, 5.946], [2.492, 0.962, 8.878], [8.565, 8.041, 4.01], [4.565, 7.984, 5.975], [0.829, 7.604, 5.567], [1.066, 9.129, 3.291], [3.66, 5.785, 9.9], [3.377, 8.425, 9.067], [6.147, 7.502, 8.752], [0.273, 5.188, 1.185], [2.209, 7.788, 1.262], [9.626, 3.848, 3.803], [2.629, 2.351, 6.454], [6.378, 0.33, 2.359], [5.102, 7.814, 1.104], [1.019, 9.098, 7.866], [1.157, 6.561, 9.335], [4.098, 5.52, 2.395], [7.075, 8.331, 6.669], [3.606, 0.358, 4.796], [7.469, 1.672, 8.033], [3.182, 5.821, 4.822], [3.739, 3.059, 0.976], [9.491, 7.685, 1.182], [5.527, 2.159, 5.934], [7.828, 5.982, 2.254], [5.995, 4.832, 0.532], [1.95, 3.844, 2.902], [2.34, 0.805, 2.213], [5.9, 6.76, 3.947], [10.156, 2.152, 6.42], [0.601, 9.784, 0.338], [4.313, 8.72, 3.174]], "O": [[0.886, 2.639, 0.8], [0.709, 4.954, 5.856], [8.11, 6.183, 10.068], [6.37, 2.043, 0.605], [2.274, 3.832, 8.642], [0.578, 6.336, 3.395]], "Si": [[7.618, 6.596, 3.862], [4.803, 6.37, 5.29], [3.897, 1.958, 5.347], [2.226, 2.509, 1.75], [9.625, 0.997, 5.195], [0.159, 7.842, 3.997], [7.211, 4.976, 6.453], [0.91, 0.307, 8.98], [4.818, 7.11, 2.669], [9.884, 3.702, 0.426], [5.832, 1.555, 7.532], [5.506, 8.453, 7.366], [10.119, 8.391, 6.786], [1.603, 9.446, 1.673], [2.989, 2.444, 8.138], [1.971, 7.776, 8.326], [4.81, 1.971, 0.161], [3.869, 10.067, 9.039], [0.514, 4.784, 2.845], [4.306, 4.714, 0.895], [5.062, 9.502, 1.773], [7.781, 7.929, 8.126], [1.805, 6.187, 5.836], [9.081, 2.644, 7.709], [0.806, 6.818, 0.787], [9.396, 4.514, 5.36], [5.724, 3.503, 4.766], [2.379, 5.428, 8.78], [3.303, 4.574, 3.616], [8.308, 0.67, 9.101], [6.439, 5.942, 9.439], [8.882, 5.558, 8.542], [8.402, 2.846, 3.161], [2.112, 0.25, 3.862], [3.629, 7.455, 0.271], [4.773, 9.284, 4.73], [9.184, 9.202, 0.426], [7.139, 4.421, 1.809], [7.799, 8.969, 5.295]]}}, "structure_relaxed_by_dft": {"cubic_cell_side_angstrom": 10.19, "positions_angstrom": {"B": [[7.029, 0.441, 3.634], [7.005, 0.963, 1.21], [8.533, 6.589, 1.205], [1.3, 1.989, 5.949]], "N": [[8.35, 3.707, 6.471], [2.516, 6.413, 7.35], [9.522, 4.001, 8.934], [8.332, 1.255, 3.91], [8.154, 5.718, 5.194], [1.084, 1.227, 4.718], [9.191, 7.009, 7.672], [7.193, 5.228, 8.114], [9.809, 1.368, 8.784], [6.801, 3.571, 3.351], [4.502, 0.264, 0.409], [4.68, 2.364, 8.634], [5.608, 4.921, 5.843], [5.113, 10.112, 7.789], [6.456, 9.855, 4.706], [8.487, 9.143, 9.027], [8.489, 3.347, 1.455], [4.15, 3.207, 4.154], [8.165, 0.423, 0.672], [9.228, 9.677, 5.946], [2.49, 0.962, 8.867], [8.564, 8.039, 4.012], [4.568, 7.983, 5.978], [0.829, 7.605, 5.563], [1.072, 9.118, 3.283], [3.687, 5.782, 9.873], [3.391, 8.425, 9.05], [6.14, 7.498, 8.746], [0.259, 5.183, 1.188], [2.221, 7.784, 1.259], [9.618, 3.837, 3.806], [2.63, 2.353, 6.454], [6.363, 0.328, 2.357], [5.102, 7.814, 1.097], [1.02, 9.09, 7.864], [1.187, 6.557, 9.343], [4.092, 5.522, 2.386], [7.077, 8.339, 6.674], [3.603, 0.36, 4.794], [7.466, 1.673, 8.036], [3.175, 5.828, 4.808], [3.735, 3.063, 0.978], [9.493, 7.676, 1.187], [5.525, 2.16, 5.934], [7.826, 5.975, 2.251], [5.995, 4.827, 0.534], [1.944, 3.845, 2.894], [2.333, 0.811, 2.214], [5.894, 6.753, 3.941], [10.147, 2.165, 6.41], [0.604, 9.782, 0.34], [4.314, 8.712, 3.176]], "O": [[0.888, 2.637, 0.797], [0.714, 4.949, 5.846], [8.111, 6.18, 10.06], [6.366, 2.05, 0.605], [2.27, 3.83, 8.647], [0.576, 6.331, 3.396]], "Si": [[7.609, 6.595, 3.854], [4.795, 6.369, 5.29], [3.894, 1.961, 5.344], [2.225, 2.514, 1.752], [9.623, 1.0, 5.188], [0.158, 7.838, 3.995], [7.202, 4.983, 6.453], [0.911, 0.302, 8.974], [4.813, 7.105, 2.662], [9.877, 3.695, 0.424], [5.829, 1.556, 7.531], [5.504, 8.453, 7.366], [10.111, 8.385, 6.785], [1.612, 9.44, 1.667], [2.991, 2.446, 8.135], [1.983, 7.776, 8.317], [4.809, 1.981, 0.162], [3.872, 10.069, 9.027], [0.504, 4.778, 2.85], [4.307, 4.715, 0.889], [5.052, 9.496, 1.766], [7.78, 7.923, 8.128], [1.805, 6.188, 5.824], [9.079, 2.645, 7.718], [0.816, 6.809, 0.792], [9.391, 4.503, 5.361], [5.719, 3.499, 4.766], [2.39, 5.428, 8.767], [3.297, 4.577, 3.606], [8.3, 0.667, 9.104], [6.422, 5.941, 9.44], [8.864, 5.539, 8.531], [8.399, 2.835, 3.155], [2.111, 0.245, 3.858], [3.634, 7.454, 0.262], [4.772, 9.283, 4.732], [9.184, 9.196, 0.441], [7.135, 4.414, 1.809], [7.794, 8.972, 5.297]]}}, "notes_on_the_results": {"known_limit": "Over the 6 cells of amorphous Si₉₁B₉ oxynitride with 90% N, 3 of the 23 B atoms have only two neighbours. The learned potential's fast quench often leaves such atoms, so boron's coordination here, and the properties that depend on it, needn't be a real glass's. "}, "run_times": ["melt and quench on the learned potential PET-MAD-S 1.6 (with VASP's single points, to correct its pressure), 6 runs (99 to 103 atoms): 5,201 to 8,106 s each on 4 vCPUs (AMD EPYC).", "r²SCAN+rVV10 relaxation in VASP, 6 runs (99 to 103 atoms): 174 to 638 s each on 16 vCPUs (AMD EPYC, Intel Xeon).", "r²SCAN response to a field in VASP, 3 runs (101 atoms): 508 to 1,244 s each on 16 vCPUs (AMD EPYC).", "r²SCAN+rVV10 force constants in VASP, 3 runs (101 atoms): 414 to 963 s each on 16 vCPUs (AMD EPYC).", "r²SCAN+rVV10 elastic constants in VASP, 6 runs (99 to 103 atoms): 478 to 1,471 s each on 16 vCPUs (AMD EPYC).", "HSE06 levels in VASP, 4 runs (101 to 103 atoms): 94 to 512 s each on 16 vCPUs (AMD EPYC, Intel Xeon).", "r²SCAN optical spectrum in VASP, 4 runs (101 to 103 atoms): 313 to 686 s each on 16 vCPUs (AMD EPYC, Intel Xeon).", "r²SCAN response to a field in VASP, with no result: 245 s on 16 vCPUs (AMD EPYC)."]}